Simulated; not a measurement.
{"formula": "Ca6MgNi", "space_group": "R-3m", "property": "optical response and colour of a metal", "method": {"name": "r²SCAN", "program": "dft", "known_error": "In our tests on 21 metals, its reflectance near 633 nm missed the measured one by 4 percentage points in the median, but by 19 to 28 in copper, TiN and AuAl₂, and in an earlier test by 38 in VN."}, "notes": ["The spectrum is that of independent particles, without local fields or spin–orbit coupling. The free electrons' damping isn't calculated, but taken as 0.1 eV. The transitions between bands are smeared by 0.1 eV, and their lifetimes, which would smooth peaks and dips, are left out.", "A reflectance is a flat surface's at normal incidence, and the colour is that of its mirror reflection in daylight. They and ε are means over polarisations. The film is free-standing and has that mean ε, and the sunlight is AM1.5G. The sphere is far smaller than the wavelength, and a value for a range is a mean over photon energy.", "The lowest plasmon is taken as the first energy at which ε₁ rises through zero with an ε₂ under 2, or under 5 if that zero is sharp. The strongest peak of energy loss can lie far higher. Over 8 eV ε₁ often grazes zero, so the plasmon can be many eV wide, and another zero could have counted. Its energy hasn't been tested against measurement."], "values": {"unscreened_plasma_energy_of_free_electrons_eV": 3.08, "least_unscreened_plasma_energy_over_polarisations_eV": 2.98, "polarisation_of_plasmon_and_onset": "none, as they are those of the mean ε", "lowest_plasmon_eV": 8.88, "interband_onset_eV": null, "reflectance_percent": {"450 nm": 63, "550 nm": 68, "633 nm": 76, "650 nm": 77}, "permittivity_at_633_nm": {"ε1": -9.0, "ε2": 4.7}, "interband_ε2": {"0.5 eV": 104, "0.75 eV": 54, "1 eV": 23, "1.25 eV": 16, "1.5 eV": 9.3, "2 eV": 4.4, "3 eV": 2.3, "5 eV": 2.4}, "plasmonic_quality_−ε1/ε2_at_633_nm": 1.9, "colour_CIELAB": {"L*": 87, "a*": 2, "b*": 6, "C*": 6}, "sunlight_absorbed_by_an_opaque_piece_percent": 25, "daylight_through_a_10_nm_film_percent": 58, "width_of_hyperbolic_range_eV": 0.0, "absorption_of_a_small_sphere_in_water_um2_per_um3": {"400 to 700 nm": 64, "700 to 1350 nm": 4.6}, "mean_interband_ε2_from_800_to_2500_nm": 35}, "structure": {"cell": {"a": 10.354, "c": 9.501}, "sites": [["Ca", "18h", 0.1221, 0.8779, 0.6628], ["Mg", "3a", 0, 0, 0], ["Ni", "3b", 0, 0, 0.5]], "relaxed_in": "r²SCAN", "starting_structure": "a calculated one from the Alexandria database"}, "ground_state": {"method": "r²SCAN", "program": "dft", "energy_above_hull_meV_per_atom": 106, "magnetic_order": "none"}, "notes_on_the_results": {"notes": ["The free electrons' plasma energy is 3.08 eV (3.0 across c and 3.3 along c). With the transitions between bands, the lowest plasmon lies at 8.88 eV, where the mean ε₁ rises through zero and ε₂, with the free electrons' part, is 0.32.", "Up to 8 eV, the mean ε₂ of the transitions between bands has a local peak of 2.8 at 4.2 eV. It is already over 1 at 0.3 eV, the lowest energy that is looked at, so no onset is given. A clear window, in which it stays under 1 just above the plasmon, is looked for only where the plasmon lies under 5 eV.", "Between 0.5 and 5 eV, a small sphere of it in water absorbs with its most prominent peak at 3.04 eV, where its cross-section for each volume is 136 μm² per μm³ and ε is −3.2 + 2.3i for the polarisation that absorbs most. The sphere's plasmon needs ε₁ near −3.5 and a small ε₂."]}, "run_times": {"this_property": ["r²SCAN single point with independent-particle optics (8 atoms, 250 k-points, 158 bands, k·p interpolation between the k-points): 1.7 min on 4 vCPUs (Intel Xeon)."]}}